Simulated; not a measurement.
{"formula": "Ba3Bi2O", "space_group": "Pbam", "property": "refractive index and optical absorption", "method": {"name": "r²SCAN+rVV10 by independent particles, moved to HSE06's gap, without excitons, local fields, phonons or spin–orbit coupling", "program": "dft", "known_error": "In our tests on 54 crystals with direct gaps over 1.2 eV, it missed the refractive index measured below the gap by 3% on average, while Abbe numbers were about a quarter too high, and absorption near the edge was often only half the measured."}, "notes": ["If p, d or f levels of Bi form a band edge, spin–orbit coupling mixes them, which can brighten a weak or forbidden transition, though not one that parity forbids, and can shrink the spread between polarisations.", "The onsets share the error of HSE06's gap. In our tests on 56 compounds of Tl, Pb or Bi, HSE06 without spin–orbit coupling missed the measured gap by 0.5 eV on average, and was usually too wide.", "Coordinates of k are in the reciprocal axes of the conventional cell.", "The remaining notes are on the crystal's structure and ground state.", "The ground state's band edges weren't searched for again with spin–orbit coupling, so its gap with that may be too wide. The ground state's two gaps alone don't show whether spin–orbit coupling has inverted the bands.", "Without spin–orbit coupling, the gap in r²SCAN+rVV10 of a compound of Pb, Bi or Po can be far wider than the real one, as it is in PbTe and Bi₂Te₃.", "With spin–orbit coupling a gap in r²SCAN+rVV10 is usually too narrow, unless the bands are inverted, so it needn't be nearer the real one than the gap without."], "caution": "Some of these results are doubtful; see the notes after them.", "structure": {"cell": {"a": 12.649, "b": 12.973, "c": 5.121}, "sites": [["Ba", "4g", 0.0325, 0.1702, 0], ["Ba", "4g", 0.1795, 0.5179, 0], ["Ba", "4h", 0.2445, 0.7357, 0.5], ["Bi", "4h", 0.0136, 0.3837, 0.5], ["Bi", "4h", 0.1162, 0.974, 0.5], ["O", "4g", 0.2291, 0.1892, 0]], "relaxed_in": "r²SCAN+rVV10", "starting_structure": "a guess, made by putting other elements into another crystal's structure, and relaxing or resizing it with learned potentials"}, "values": {"refractive_index_at_long_wavelengths": 3.07, "electronic_permittivity": 9.41, "refractive_index_at_589_nm": 3.33, "refractive_index_at_589_nm_by_polarisation": {"along a": 3.36, "along b": 3.47, "along c": 3.22}, "birefringence_at_long_wavelengths": 0.477, "birefringence_at_589_nm": 0.251, "abbe_number": null, "onset_of_direct_absorption_at_1_per_μm_eV": 1.03, "onset_above_band_gap_eV": 0.42, "onset_of_direct_absorption_at_10_per_μm_eV": 1.57, "direct_absorption_at_589_nm_per_μm": 11, "efficiency_of_an_ideal_solar_cell_0.5_μm_thick_by_direct_absorption_percent": 14.7}, "ground_state": {"method": "r²SCAN+rVV10", "program": "dft", "energy_above_hull_meV_per_atom": 28, "magnetic_order": "none"}, "notes_on_the_results": {"notes": ["Every transition is moved up by 0.23 eV, which makes the least direct gap 0.71 eV, as in HSE06. The band gap in HSE06 is 0.62 eV, and without phonons nothing is absorbed between the two.", "The transition across r²SCAN+rVV10's least direct gap, at a point near k = (0.17, 0.44, 0), is forbidden or nearly so: its Kane energy 2|p|²/m is under 0.01 eV. The first transition at that point whose mean Kane energy is 1 eV or more lies 1.53 eV higher.", "Direct absorption that is under 1 per μm, but can still matter in a thick piece, begins at the least direct gap of 0.71 eV.", "Some polarisation reaches 1 per μm at 1.01 eV, and at 1.38 eV all of them do, a spread of 0.37 eV. By axis, it is first reached at 1.01 eV along a, 1.13 eV along b and 1.38 eV along c.", "Up to 8 eV, the mean ε₂, smoothed by 0.1 eV, has a peak of 11 at 3.5 eV.", "Light of 589 nm lies above the direct gap, so the index there is the real part of a complex one, which we haven't tested and which can change fast with the wavelength. The mean index rises by 0.1633 from 656 to 486 nm, for an Abbe number of 14.3, which doesn't count, since the crystal absorbs at or near those wavelengths.", "Sunlight (AM1.5G) offers 61.7 mA/cm² above the band gap of 0.62 eV, of which a film 500 nm thick on a mirror, with no reflection at its front, absorbs 47.1 by direct transitions. With only the radiative loss of a perfect absorber with that gap, a film's efficiency would be 14.7%.", "Spin–orbit coupling, which is left out, narrows the least direct gap by 0.18 eV, and may move the onsets by as much. A solar cell's efficiency could be far from this one.", "Spin–orbit coupling may invert these bands, which would make this spectrum's edge false."]}, "run_times": {"this_property": ["HSE06 single point with band energies (24 atoms, 8 k-points, bands at 8 k-points): 31 s on 32 vCPUs (AMD EPYC).", "r²SCAN+rVV10 single point with independent-particle optics (24 atoms, 40 k-points, 20-point k-mesh for the optics, 335 bands, k·p interpolation between the k-points): 79 s on 16 vCPUs (AMD EPYC).", "r²SCAN+rVV10 single point with independent-particle optics (24 atoms, 40 k-points, 1 k-point for the optics, 92 empty bands): 41 s on 16 vCPUs (AMD EPYC).", "Together these used 49 vCPU-minutes."]}}